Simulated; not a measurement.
{"formula": "V4Al41", "space_group": "F-43m", "property": "plasma frequency and Fermi velocity", "method": {"name": "r²SCAN", "program": "The DFT code and BoltzTraP2 26.3.1", "known_error": "In our tests on 28 metals, its plasma frequencies missed the measured ones by 13% in the median and were mostly too high, most of all in the magnets Fe and FeSn, at 1.7 and 2.6 times the measured."}, "notes": ["BoltzTraP2 interpolated the bands from 1330 irreducible k-points. The sums over the Fermi surface are at 300 K, without spin–orbit coupling. The plasma frequency is Drude's, unscreened. All electrons are taken to have one mean free path λ, which isn't calculated. Correlations that make electrons heavier are left out."], "values": {"plasma_frequency_eV": 2.21, "rms_fermi_velocity_1e5_m_per_s": 2.73, "resistivity_times_mean_free_path_1e-16_ohm_m2": 32.1}, "structure": {"cell": {"a": 14.344}, "sites": [["V", "16e", 0.3749, 0.3749, 0.3749], ["Al", "4a", 0, 0, 0], ["Al", "16e", 0.8762, 0.8762, 0.8762], ["Al", "24f", 0.3602, 0, 0], ["Al", "24g", 0.1105, 0.25, 0.25], ["Al", "48h", 0.0655, 0.0655, 0.1987], ["Al", "48h", 0.1846, 0.1846, 0.5514]], "relaxed_in": "r²SCAN", "starting_structure": "a calculated one from the Materials Project"}, "ground_state": {"method": "r²SCAN", "program": "dft", "energy_above_hull_meV_per_atom": 31, "magnetic_order": "none"}, "notes_on_the_results": {"notes": ["On their own k-mesh, these sums have 0.41 states per eV and atom at the Fermi level."]}, "run_times": {"this_property": ["r²SCAN single point with band energies, 14 runs (45 atoms, 4×4×4 k-mesh): from 16 s (bands at 10 k-points) to 3.2 min (bands at 665 k-points) on 16 vCPUs (AMD EPYC), summing to 24 min.", "BoltzTraP2, band interpolation and Boltzmann transport, 7 runs (45 atoms): from 2 s (10 bands, 10 irreducible k-points) to 34 s (12 bands, 1,330 irreducible k-points) on 4 vCPUs (Intel Xeon), summing to 58 s.", "Together these used 6.4 vCPU-hours."]}}